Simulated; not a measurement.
{"formula": "V2MnFeIr2Al2", "space_group": "P-4m2", "property": "magnetocrystalline anisotropy and orbital moments", "method": {"name": "r²SCAN with spin–orbit coupling, in the projected form, by second variation, summed by tetrahedra", "program": "dft", "known_error": "On 20 ferromagnetic metals in our tests, given their measured structures and orders, it had the measured easy direction for 16 and the anisotropy constant within a factor of two for 10, but another order can reverse its sign. r²SCAN has no unique form for spins that can tilt. On 60 random magnets with small cells, in the DFT code but with smearing, older PAW data and coarser k-meshes, the spin–orbit part in its multicollinear form, which we trust less, differed from the projected form's by a median of 21%, and had the other sign for 6. In the projected form, second variation came within 10% of self-consistent runs for 56 of the 58 of those that had both."}, "notes": ["In the calculated order, spins are opposed in all of the Fe–Fe pairs at 4.17 Å and in none at 5.90 Å. The real crystal's pattern can be another.", "With so heavy an element, second variation can be a third off a self-consistent result.", "The anisotropy is for 0 K, and includes the dipolar energy. We haven't tested the orbital moments against measurements.", "An element's sites are numbered as they come in the structure.", "The remaining notes are on the crystal's structure and ground state.", "r²SCAN puts the magnetic metals Cr, Fe and Co too low in energy beside many of their compounds, so one that has been made can seem unstable, most of all where that element is among its competing phases.", "r²SCAN can give a metal moments that are too large, or that the real one lacks, and can choose the wrong order."], "values": {"anisotropy_constant_MJ_per_m3": 0.59, "anisotropy_energy_meV_per_magnetic_atom": 0.38, "easy_axis": "c", "direction_is_clear_of_the_k_point_error": true, "orbital_moments_μB": {"spins along c": {"Fe": 0.016, "Ir1": 0.011}, "spins along a": {"Fe": 0.02, "Ir1": 0.017}}}, "structure": {"cell": {"a": 4.173, "c": 5.895}, "sites": [["V", "2g", 0, 0.5, 0.2484], ["Mn", "1a", 0, 0, 0], ["Fe", "1c", 0.5, 0.5, 0.5], ["Ir", "1b", 0.5, 0.5, 0], ["Ir", "1d", 0, 0, 0.5], ["Al", "2g", 0, 0.5, 0.7499]], "relaxed_in": "r²SCAN", "starting_structure": "a calculated one from the Open Quantum Materials Database"}, "ground_state": {"method": "r²SCAN", "program": "dft", "energy_above_hull_meV_per_atom": 49, "magnetic_order": "antiferromagnetic"}, "notes_on_the_results": {"notes": ["Spin–orbit coupling is added to the collinear state by second variation. In r²SCAN the spin moments within atomic spheres are Fe ±2.09, Ir1 ±0.10 μB.", "The easy axis is c. Spins at right angles to it, along a, cost 0.378 meV per magnetic atom more, so K = 0.59 MJ/m³, to within about 0.04 from the k-points and how they are summed.", "In meV per magnetic atom, the energy along a less that along c is made of +0.376 from spin–orbit coupling in second variation with smearing, −0.005 from removing the smearing and +0.008 from the dipolar fields between the atoms (without a sample's shape). Half the change in each element's spin–orbit energy is V +0.022, Mn +0.009, Fe −0.204, Ir +0.552, Al +0.001. That splits what two elements cause together equally between them, and would add up to the first part if second order were exact.", "Orbital moments are means over a site's atoms, projected on orthogonalised (Löwdin) atomic orbitals, in second variation, and positive where parallel to the atom's spin.", "The dipolar part is summed over the spin density of the run without spin–orbit coupling. It leaves out each atom's field on itself, taking an atom to be all the points that lie nearest to it.", "In its projected form, r²SCAN sees the spin density only along the direction that is being tested, so a tilt of the spins away from that direction has no exchange field.", "The finest k-mesh has 2,000 points. The directions' energies are summed on it by tetrahedra, which have no smearing but converge more slowly with the k-mesh. The density, the spin and orbital moments and the elements' shares have a Gaussian smearing of 0.1 eV. The PAW data and the cutoff, of 627 eV, are the defaults of the DFT code."]}, "run_times": {"this_property": ["r²SCAN single point (16 atoms, 250 k-points, spin-polarised): 32 s on 8 vCPUs (Intel Xeon).", "NumPy and SciPy, dipolar sum over the spin density: 6 s on 8 vCPUs (Intel Xeon).", "r²SCAN single point with force-theorem magnetic anisotropy, continued from the converged state (16 atoms, 250 k-points, 2,000-point k-mesh for the non-self-consistent bands, spin-polarised): 4.9 min on 8 vCPUs (Intel Xeon).", "Together these used 44 vCPU-minutes."]}}